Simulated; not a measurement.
{"formula": "Cu2NiSnS4", "space_group": "C2", "property": "Bader charges", "method": {"name": "r²SCAN, with Bader's analysis of the density", "program": "our DFT code", "known_error": "In our tests on over 100 crystals, our DFT code's and VASP's mean charges of an element differed by 0.01 e in the median, and by about 0.3 e at most, in perchlorates, where our DFT code's match a calculation with all the electrons."}, "notes": ["A Bader charge is not an oxidation state: in a salt it's usually smaller, and in an alloy it also counts how the atoms share the space.", "Our own script averages the atoms' charges, and gives any maximum of the density on a bond between two like atoms of a non-metal or metalloid to those atoms.", "Electrons between the atoms, as in an electride, count as an atom's unless the density has a maximum there.", "The values leave out spin–orbit coupling.", "The remaining notes are on the crystal's structure and ground state.", "Without a U, r²SCAN can turn an insulating sulfide or selenide with moments into a metal, as r²SCAN did GaV₄S₈ in our tests, though most such metals had no gap in HSE06 either.", "r²SCAN can give a metal moments that are too large, or that the real one lacks, and can choose the wrong order."], "values": {"mean_charges_e": {"Cu": 0.56, "Ni": 0.73, "Sn": 1.49, "S": -0.83}, "mean_basin_volumes_Å3": {"Cu": 13.4, "Ni": 13.0, "Sn": 18.7, "S": 23.5}}, "structure": {"cell": {"a": 11.862, "b": 5.249, "c": 5.423, "beta": 115.25}, "sites": [["Cu", "4c", 0.2463, 0, 0.2382], ["Ni", "2a", 0, 0.5341, 0], ["Sn", "2b", 0, 0.0143, 0.5], ["S", "4c", 0.1272, 0.2725, 0.8998], ["S", "4c", 0.1348, 0.7337, 0.3816]], "relaxed_in": "r²SCAN", "starting_structure": "a calculated one from the Alexandria database"}, "ground_state": {"method": "r²SCAN", "program": "our DFT code", "energy_above_hull_meV_per_atom": 18, "magnetic_order": "antiferromagnetic"}, "notes_on_the_results": {"notes": ["The remaining notes are on the crystal's structure and ground state.", "The crystal's relaxation began in space group I-42m with 8 atoms in the primitive cell, and didn't keep that symmetry."]}, "run_times": {"this_property": ["Our DFT code, r²SCAN single point with Bader charges (16 atoms, 320 k-points, spin-polarised): 3.2 min on 16 vCPUs (Intel Xeon)."]}}